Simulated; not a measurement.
{"formula": "Sr5V3O13", "space_group": "P6_3/m", "property": "relaxed structure and formation energy", "method": {"name": "r²SCAN", "program": "dft", "known_error": "On oxides and halides in our tests, it missed measured formation enthalpies by 0.07 eV per atom and volumes by 1% on average. Its competing phases and elements may have used any of our builds. Put on one zero, their energies agreed within 0.13 meV per atom in nine of ten, but about one magnetic run in fifty ended in another state."}, "notes": ["A learned potential took the relaxation's first steps, and DFT finished it. No distortion of lower symmetry was looked for, except any that an order of spins or orbitals brings, so the crystal may be unstable against one.", "The hull is built from a list of measured and predicted phases of these elements, in the same method. Most of those were relaxed by a learned potential and then loosely by DFT, which in a few left the potential's cell as it was.", "In our tests the cohesive energies of 22 transition metals missed by 0.4 eV per atom on average, and a compound carries its elements' errors in proportion.", "A label such as Sr1 counts that element's sites, in the structure's order.", "The formation energy is relative to fcc Sr (ferromagnetic in r²SCAN, unlike the real metal; the moments lower that metal by about 8 meV per Sr atom), bcc V and O₂ molecules.", "Where the moments lie on non-metals, the gap in r²SCAN can be far narrower than a hybrid functional's.", "r²SCAN can choose the wrong magnetic order, or give one to a crystal that really has none."], "caution": "Some of these results are doubtful; see the notes after them.", "values": {"formation_energy_eV_per_atom": -3.034, "energy_above_hull_meV_per_atom": 20, "cohesive_energy_eV_per_atom": 5.89, "band_gap_eV": 1.93, "gap_is_direct": true, "least_direct_gap_eV": 1.93, "density_g_per_cm3": 4.07, "volume_Å3_per_atom": 15.53, "magnetic_order": "antiferromagnetic", "kind_of_order_is_decided_in_this_method": true, "net_moment_μB_per_formula_unit": 0.0, "dimensions_of_bonding": 3, "is_polar": false, "nearest_neighbours_Å": {"V–O": 1.7, "Sr–O": 2.5}, "neighbours": {"Sr1": "9 O (3 at 2.57, 3 at 2.60 and 3 at 2.97 Å)", "Sr2": "7 O at 2.50 to 2.81 Å [distorted SrO₇ pentagonal bipyramid]", "V": "4 O (2 at 1.70 and 2 at 1.72 Å) [VO₄ tetrahedron, angles 106 to 113°]", "O1": "3 Sr at 2.53 Å", "O2 and O3": "1 V at 1.72 Å and 3 Sr at 2.50 to 2.81 Å", "O4": "1 V at 1.70 Å and 3 Sr (1 at 2.51, 1 at 2.66 and 1 at 2.97 Å)"}, "shortest_distances_of_other_pairs_Å": {"Sr–V": 3.3, "Sr–Sr": 3.69}, "lowest_mixture_of_other_formulas": [{"formula": "Sr3V2O8", "space_group": "R-3m", "share_of_atoms": 0.619, "formation_energy_eV_per_atom": -3.125, "structure_is_from": "the Materials Project"}, {"formula": "Sr5V3O12(O2)", "space_group": "P6_3/m", "share_of_atoms": 0.349, "formation_energy_eV_per_atom": -2.934, "structure_is_by_analogy": true}, {"formula": "SrO", "space_group": "Fm-3m", "share_of_atoms": 0.032, "formation_energy_eV_per_atom": -2.976, "structure_is_from": "the Materials Project"}], "energy_above_that_mixture_meV_per_atom": 20}, "structure": {"cell": {"a": 10.072, "c": 7.426}, "sites": [["Sr", "4f", "1/3", "2/3", 0.0014], ["Sr", "6h", 0.0097, 0.2561, 0.25], ["V", "6h", 0.3996, 0.3665, 0.25], ["O", "2a", 0, 0, 0.25], ["O", "6h", 0.1625, 0.6787, 0.25], ["O", "6h", 0.5327, 0.1292, 0.25], ["O", "12i", 0.094, 0.3433, 0.5669]], "relaxed_in": "r²SCAN", "before_relaxation": {"source": "a calculated one from the Alexandria database", "space_group": "P6_3/m", "cell": {"a": 10.242, "c": 7.483}, "sites": [["Sr", "4f", "1/3", "2/3", 0.0015], ["Sr", "6h", 0.0051, 0.253, 0.25], ["V", "6h", 0.3987, 0.3675, 0.25], ["O", "2a", 0, 0, 0.25], ["O", "6h", 0.1643, 0.6785, 0.25], ["O", "6h", 0.533, 0.1293, 0.25], ["O", "12i", 0.0919, 0.3412, 0.5654]]}}, "notes_on_the_results": {"notes": ["Through its 9 O, Sr1 shares faces with 2 Sr, edges with 6 Sr and 3 V, and corners with 3 V. Through its 7 O, Sr2 shares edges with 4 Sr and 1 V, and corners with 6 Sr and 4 V. Through its 4 O, V shares edges with 3 Sr, and corners with 6 Sr.", "Another structure of this formula, one from the Materials Project in space group P6_3, is level with the crystal, and has nearly the same volume.", "The band gap is direct, at A. The valence bands are as high at Γ, to within 0.01 eV."]}, "run_times": {"relaxation_and_ground_state": ["The learned potential PET-OMat, first guess at the structure, which DFT may not use (42 atoms): 9 s on 4 vCPUs (Intel Xeon).", "r²SCAN single point, 8 runs (spin-polarised): from 11 s (42 atoms, 16 k-points, light settings) to 45 s (42 atoms, 80 k-points) on 16 vCPUs, summing to 3.3 min.", "r²SCAN single point, 3 runs (42 atoms, 12 k-points, light settings): from 15 s to 34 s (spin-polarised) on 4 vCPUs (AMD EPYC), summing to 69 s.", "r²SCAN relaxation (42 atoms, 3×3×3 k-mesh, spin-polarised, 6 steps): 23 s on 16 vCPUs (AMD EPYC).", "r²SCAN single point with band energies, 2 runs (42 atoms, 80 k-points, spin-polarised): 30 s (bands at 9 k-points) and 85 s (bands at 30 k-points) on 16 vCPUs (AMD EPYC).", "Together these used 95 vCPU-minutes."]}}